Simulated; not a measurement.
{"formula": "C4H7ONICl", "space_group": "P-1", "property": "orbital make-up of the electronic states", "method": {"name": "r²SCAN+rVV10, with Löwdin's projections of the states", "program": "our DFT code", "known_error": "In our tests on 61 crystals, our DFT code and VASP agreed within 0.05 eV on a centre and 1 point on a share nine times in ten, but another choice of orbitals often changes a share by 10 to 60% of itself, and typically moves a centre by 0.1 eV, or by 0.3 for an early metal's d and 0.7 for a metal's p."}, "notes": ["Our DFT code projects the states on free atoms' orbitals, made orthogonal by Löwdin's method, and our own script averages over energy, so counts and shares are approximate.", "A shell's centre is the mean energy of the middle 80% of its filled states, over all its element's atoms, and its marks are the means around their 10% and 90% points. Its count includes its share of the bonds, so a formally empty shell has one too.", "Energies are from the valence-band top, and states are counted down to −12 eV. A shell may have gaps between its marks, so its centre is a mean and needn't be a level. Weight in a distant band can pull a mark far out, and the centre too.", "The shares of the highest filled and the lowest empty state are means over any states that are degenerate with them. Those within 0.3 eV can differ, since a flatter band nearby can outweigh that state.", "The rest of the states lies in shells that aren't named, such as most elements' outer s, or in no orbital, as between the atoms.", "These states are calculated without spin–orbit coupling, which would split I 5p.", "The remaining notes are on the crystal's structure and ground state.", "In a crystal of molecules, the gap in r²SCAN+rVV10 was typically 35 to 45% narrower than by G₀W₀ in our tests."], "caution": "Some of these results are doubtful; see the notes after them.", "values": {"filled_shells": {"C 2p": {"electrons_per_atom": 2.7, "centre_eV": -5.29, "lower_mark_eV": -8.3, "upper_mark_eV": -2.9}, "H 1s": {"electrons_per_atom": 0.7, "centre_eV": -5.21, "lower_mark_eV": -9.5, "upper_mark_eV": -2.9}, "O 2p": {"electrons_per_atom": 4.6, "centre_eV": -3.86, "lower_mark_eV": -7.6, "upper_mark_eV": -1.1}, "N 2p": {"electrons_per_atom": 3.4, "centre_eV": -5.33, "lower_mark_eV": -11.0, "upper_mark_eV": -0.7}, "I 5p": {"electrons_per_atom": 4.6, "centre_eV": -1.3, "lower_mark_eV": -4.5, "upper_mark_eV": -0.1}, "Cl 3p": {"electrons_per_atom": 5.4, "centre_eV": -2.09, "lower_mark_eV": -4.0, "upper_mark_eV": -0.3}}, "shares_within_0.3_eV_of_the_valence_band_top_percent": {"I 5p": 58, "Cl 3p": 26, "N 2p": 6, "O 2p": 5, "C 2p": 3, "H 1s": 1, "the rest": 1}, "shares_within_0.3_eV_of_the_conduction_band_bottom_percent": {"I 5p": 57, "Cl 3p": 25, "O 2p": 7, "C 2p": 2, "H 1s": 1, "the rest": 8}, "shares_of_the_highest_filled_state_percent": {"I 5p": 58, "Cl 3p": 29, "N 2p": 4, "O 2p": 4, "C 2p": 3, "H 1s": 1, "the rest": 1}, "shares_of_the_lowest_empty_state_percent": {"I 5p": 58, "Cl 3p": 23, "O 2p": 7, "C 2p": 3, "H 1s": 1, "the rest": 8}}, "structure": {"cell": {"a": 5.574, "b": 6.957, "c": 10.016, "alpha": 94.8, "beta": 105.97, "gamma": 107.57}, "sites": [["C", "2i", 0.0259, 0.31, 0.0358], ["C", "2i", 0.0601, 0.2942, 0.6616], ["C", "2i", 0.1023, 0.256, 0.8094], ["C", "2i", 0.1254, 0.5029, 0.1467], ["H", "2i", 0.1482, 0.7268, 0.3904], ["H", "2i", 0.1064, 0.4589, 0.2456], ["H", "2i", 0.1184, 0.1887, 0.6019], ["H", "2i", 0.1517, 0.2173, 0.0645], ["H", "2i", 0.1771, 0.7812, 0.9713], ["H", "2i", 0.1781, 0.4509, 0.6601], ["H", "2i", 0.3357, 0.5851, 0.1626], ["O", "2i", 0.2105, 0.129, 0.8557], ["N", "2i", 0.0238, 0.3609, 0.8971], ["I", "2i", 0.3921, 0.942, 0.7298], ["Cl", "2i", 0.4065, 0.2491, 0.3955]], "relaxed_in": "r²SCAN+rVV10", "starting_structure": "a measured one from the Crystallography Open Database"}, "ground_state": {"method": "r²SCAN+rVV10", "program": "our DFT code", "energy_above_hull_meV_per_atom": 228, "magnetic_order": "none"}, "notes_on_the_results": {"notes": ["What a shell has below the lowest energy that is counted, as in the 2s bands of N, O and F, is left out, so its count can be short. That limit may run through a band here, so the marks and centres of N 2p may depend on it."]}, "run_times": {"this_property": ["Our DFT code, r²SCAN+rVV10 single point with density of states (30 atoms, 60 k-points, 594-point k-mesh for the density of states): 84 s on 16 vCPUs (Intel Xeon)."]}}